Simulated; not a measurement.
{"formula": "Zr2Pd9Ga", "space_group": "P4/mmm", "property": "optical response and colour of a metal", "method": {"name": "r²SCAN", "program": "dft", "known_error": "In our tests on 21 metals, its reflectance near 633 nm missed the measured one by 4 percentage points in the median, but by 19 to 28 in copper, TiN and AuAl₂, and in an earlier test by 38 in VN."}, "notes": ["The spectrum is that of independent particles, without local fields or spin–orbit coupling. The free electrons' damping isn't calculated, but taken as 0.1 eV. The transitions between bands are smeared by 0.1 eV, and their lifetimes, which would smooth peaks and dips, are left out.", "A reflectance is a flat surface's at normal incidence, and the colour is that of its mirror reflection in daylight. They and ε are means over polarisations. The film is free-standing and has that mean ε, and the sunlight is AM1.5G. The sphere is far smaller than the wavelength, and a value for a range is a mean over photon energy.", "The lowest plasmon is taken as the first energy at which ε₁ rises through zero with an ε₂ under 2, or under 5 if that zero is sharp. The strongest peak of energy loss can lie far higher. Over 8 eV ε₁ often grazes zero, so the plasmon can be many eV wide, and another zero could have counted. Its energy hasn't been tested against measurement."], "values": {"unscreened_plasma_energy_of_free_electrons_eV": 2.95, "least_unscreened_plasma_energy_over_polarisations_eV": 2.72, "polarisation_of_plasmon_and_onset": "across c", "lowest_plasmon_eV": 9.41, "interband_onset_eV": null, "reflectance_percent": {"450 nm": 62, "550 nm": 62, "633 nm": 61, "650 nm": 60}, "permittivity_at_633_nm": {"ε1": 14, "ε2": 41}, "interband_ε2": {"0.5 eV": 28, "0.75 eV": 18, "1 eV": 19, "1.25 eV": 17, "1.5 eV": 28, "2 eV": 41, "3 eV": 18, "5 eV": 8.3}, "colour_CIELAB": {"L*": 83, "a*": -1, "b*": 0, "C*": 1}, "sunlight_absorbed_by_an_opaque_piece_percent": 43, "daylight_through_a_10_nm_film_percent": 11, "width_of_hyperbolic_range_eV": 0.0, "absorption_of_a_small_sphere_in_water_um2_per_um3": {"400 to 700 nm": 9.3, "700 to 1350 nm": 2.3}, "mean_interband_ε2_from_800_to_2500_nm": 20}, "structure": {"cell": {"a": 3.975, "c": 11.815}, "sites": [["Zr", "2g", 0, 0, 0.3268], ["Pd", "1c", 0.5, 0.5, 0], ["Pd", "2e", 0, 0.5, 0.5], ["Pd", "2h", 0.5, 0.5, 0.3306], ["Pd", "4i", 0, 0.5, 0.1619], ["Ga", "1a", 0, 0, 0]], "relaxed_in": "r²SCAN", "starting_structure": "a calculated one from the Alexandria database"}, "ground_state": {"method": "r²SCAN", "program": "dft", "energy_above_hull_meV_per_atom": 0, "magnetic_order": "none"}, "notes_on_the_results": {"notes": ["The free electrons' plasma energy is 2.95 eV (3.1 across c and 2.7 along c). The plasmon is given for light polarised across c, where the crystal conducts best. That polarisation's ε₁ first rises through zero at 0.57 eV, but with an ε₂ of 27 that is too damped to count as a plasmon. The lowest zero that is sharp, or has little loss, is the plasmon at 9.41 eV.", "Up to 8 eV, the mean ε₂ of the transitions between bands has a local peak of 41 at 2.0 eV. For light polarised across c, the ε₂ of the transitions between bands is already over 1 at 0.3 eV, the lowest energy that is looked at, so no onset is given. A clear window, in which it stays under 1 just above the plasmon, is looked for only where the plasmon lies under 5 eV.", "The absorption of a small sphere of it in water has no strong, clear peak between 0.5 and 5 eV, but rises to 65 μm² per μm³ by 5 eV. The sphere's plasmon needs ε₁ near −3.5 and a small ε₂.", "From 0.49 eV to 0.57 eV, ε₁ is negative for one polarisation and positive for another. But to count as hyperbolic it has to be larger in size than ε₂ in both, and no such range is 0.05 eV wide. Within that stretch it comes nearest at 0.54 eV, where ε is −2.1 + 30i across c and 2.9 + 32i along c."]}, "run_times": {"this_property": ["r²SCAN single point with independent-particle optics (12 atoms, 324 k-points, 162-point k-mesh for the optics, 212 bands, k·p interpolation between the k-points): 3.0 min on 4 vCPUs (AMD EPYC)."]}}